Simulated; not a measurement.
{"material": "amorphous Sc₀.₆Y₀.₄O₁.₅ on 4H-SiC", "family": "amorphous insulators on GaN and silicon carbide", "design": {"channel": "4H-SiC", "host": "Sc", "guest": "Y", "share": 0.4, "nitrogen": 0}, "what": "one periodic stack of amorphous Sc₀.₆Y₀.₄O₁.₅ and 4H-SiC(0001), with two interfaces", "formula": "Sc24Y16C120H24O72Si120", "method": "Quenched from the melt with the learned potential PET-MAD, and partly relaxed in r²SCAN with the channel's inner planes held. The barriers use this stack's line-up, HSE06 edges for the channel, and dielectric-dependent PBE0 edges for the vibrating glass. The channel is two mirrored halves, whose backs are capped with hydrogen and face each other across a gap.", "check_against_measurements": {"summary": "Barriers for holes were compared with 18 photoemission values from three groups, mostly of simple oxides on GaN. A change of insulator within one group's values was 0.63 eV off, against 1.03 eV for predicting no change, but among the metal oxides alone it was hardly better than predicting no change. Barriers for electrons failed the same check (1.6 eV off, no better than no change), and oxynitrides, the interface's own dipole and the other properties are unchecked.", "properties": {"barrier for holes": {"bar": "missed, with an error in a change of 0.63 eV, where 0.5 was allowed and predicting no change gives 1.03", "least_change_taken_as_resolved": "0.65 eV"}}, "failed": {"barrier for electrons": "an error in a change of 1.63 eV, against a bar of 0.50 and 1.60 for predicting no change"}}, "known_limit": "Against 12 measured cases on GaN and SiC, ten of this method's conduction edges were within about 0.8 eV, as often high as low. MgO's was about 3 eV too low, and that of an oxide of Al and Ti 1.5 eV too high. So a change in the barrier for electrons between insulators was no better than predicting none.", "caveats": ["By our own rule, a cell is partly crystallised if its cations' strongest Bragg peak is over half a perfect crystal's. Glassy ones have 0.15 to 0.4 of it, and some lie between.", "The hybrid's gaps of these glasses can miss those of real films by about 2 eV either way. Silica's is 9.9 eV against a measured 8.9 (Afanas'ev and Stesmans, 2000), and MgO's barriers on GaN are 2.3 eV for holes and 0.1 for electrons, against a measured 1.2 and 2.8 (Supardan and colleagues, 2019)."], "quench_ps": 13.8, "partly_crystallised": false, "strongest_bragg_peak_of_the_cations": 0.288, "barriers_ev": {"electrons": 0.793, "holes": 1.878}, "r2scan_gap_at_one_k_point_ev": 2.671, "largest_force_left_ev_angstrom": 0.061, "structure_from_learned_potential": {"lattice_angstrom": [[9.228, 5.328, 0.0], [-9.228, 5.328, 0.0], [0.0, 0.0, 46.765]], "sites_fractional": [["Si", 0.0012, 0.5055, 0.5848], ["Si", 0.1664, 0.8369, 0.5848], ["Si", 0.9995, 0.0035, 0.5878], ["Si", 0.1645, 0.3386, 0.5852], ["Si", 0.3369, 0.6708, 0.5864], ["Si", 0.3314, 0.1713, 0.5854], ["Si", 0.5007, 0.5027, 0.5866], ["Si", 0.6662, 0.8378, 0.5879], ["Si", 0.4991, 0.0053, 0.5843], ["Si", 0.6676, 0.3374, 0.5858], ["Si", 0.8337, 0.6717, 0.5869], ["Si", 0.8293, 0.1669, 0.5862], ["C", 0.1697, 0.6705, 0.5725], ["C", 0.3317, 0.0041, 0.5719], ["C", 0.1644, 0.1702, 0.5728], ["C", 0.3349, 0.5035, 0.5726], ["C", 0.5014, 0.8373, 0.5729], ["C", 0.5004, 0.3368, 0.5729], ["C", 0.6665, 0.671, 0.5737], ["C", 0.8322, 0.0014, 0.5735], ["C", 0.6664, 0.1707, 0.5719], ["C", 0.8338, 0.5051, 0.5726], ["C", 0.9992, 0.8367, 0.5729], ["C", 0.9964, 0.3354, 0.5725], ["Si", 0.1675, 0.6672, 0.532], ["Si", 0.3329, 0.0007, 0.5318], ["Si", 0.1658, 0.1669, 0.5324], ["Si", 0.3339, 0.5006, 0.5322], ["Si", 0.5006, 0.8337, 0.5323], ["Si", 0.5, 0.3341, 0.5323], ["Si", 0.6667, 0.6677, 0.5327], ["Si", 0.8329, 0.9998, 0.5327], ["Si", 0.6669, 0.1676, 0.5319], ["Si", 0.8333, 0.501, 0.5322], ["Si", 0.9995, 0.834, 0.5324], ["Si", 0.9989, 0.3332, 0.5321], ["C", 0.1667, 0.5, 0.5188], ["C", 0.3333, 0.8333, 0.5188], ["C", 0.1667, 1.0, 0.5188], ["C", 0.3333, 0.3333, 0.5188], ["C", 0.5, 0.6667, 0.5188], ["C", 0.5, 0.1667, 0.5188], ["C", 0.6667, 0.5, 0.5188], ["C", 0.8333, 0.8333, 0.5188], ["C", 0.6667, 1.0, 0.5188], ["C", 0.8333, 0.3333, 0.5188], ["C", 0.0, 0.6667, 0.5188], ["C", 0.0, 0.1667, 0.5188], ["Si", 0.1667, 0.5, 0.4783], ["Si", 0.3333, 0.8333, 0.4783], ["Si", 0.1667, 1.0, 0.4783], ["Si", 0.3333, 0.3333, 0.4783], ["Si", 0.5, 0.6667, 0.4783], ["Si", 0.5, 0.1667, 0.4783], ["Si", 0.6667, 0.5, 0.4783], ["Si", 0.8333, 0.8333, 0.4783], ["Si", 0.6667, 1.0, 0.4783], ["Si", 0.8333, 0.3333, 0.4783], ["Si", 0.0, 0.6667, 0.4783], ["Si", 0.0, 0.1667, 0.4783], ["C", 0.1667, 0.6667, 0.4648], ["C", 0.3333, 0.0, 0.4648], ["C", 0.1667, 0.1667, 0.4648], ["C", 0.3333, 0.5, 0.4648], ["C", 0.5, 0.8333, 0.4648], ["C", 0.5, 0.3333, 0.4648], ["C", 0.6667, 0.6667, 0.4648], ["C", 0.8333, 0.0, 0.4648], ["C", 0.6667, 0.1667, 0.4648], ["C", 0.8333, 0.5, 0.4648], ["C", 0.0, 0.8333, 0.4648], ["C", 0.0, 0.3333, 0.4648], ["Si", 0.1667, 0.6667, 0.4245], ["Si", 0.3333, 0.0, 0.4245], ["Si", 0.1667, 0.1667, 0.4245], ["Si", 0.3333, 0.5, 0.4245], ["Si", 0.5, 0.8333, 0.4245], ["Si", 0.5, 0.3333, 0.4245], ["Si", 0.6667, 0.6667, 0.4245], ["Si", 0.8333, 0.0, 0.4245], ["Si", 0.6667, 0.1667, 0.4245], ["Si", 0.8333, 0.5, 0.4245], ["Si", 0.0, 0.8333, 0.4245], ["Si", 0.0, 0.3333, 0.4245], ["C", 1.0, 0.5, 0.4111], ["C", 0.1667, 0.8333, 0.4111], ["C", 0.0, 0.0, 0.4111], ["C", 0.1667, 0.3333, 0.4111], ["C", 0.3333, 0.6667, 0.4111], ["C", 0.3333, 0.1667, 0.4111], ["C", 0.5, 0.5, 0.4111], ["C", 0.6667, 0.8333, 0.4111], ["C", 0.5, 1.0, 0.4111], ["C", 0.6667, 0.3333, 0.4111], ["C", 0.8333, 0.6667, 0.4111], ["C", 0.8333, 0.1667, 0.4111], ["Si", 1.0, 0.5, 0.3706], ["Si", 0.1667, 0.8333, 0.3706], ["Si", 0.0, 0.0, 0.3706], ["Si", 0.1667, 0.3333, 0.3706], ["Si", 0.3333, 0.6667, 0.3706], ["Si", 0.3333, 0.1667, 0.3706], ["Si", 0.5, 0.5, 0.3706], ["Si", 0.6667, 0.8333, 0.3706], ["Si", 0.5, 1.0, 0.3706], ["Si", 0.6667, 0.3333, 0.3706], ["Si", 0.8333, 0.6667, 0.3706], ["Si", 0.8333, 0.1667, 0.3706], ["C", 0.1667, 0.6667, 0.3571], ["C", 0.3333, 0.0, 0.3571], ["C", 0.1667, 0.1667, 0.3571], ["C", 0.3333, 0.5, 0.3571], ["C", 0.5, 0.8333, 0.3571], ["C", 0.5, 0.3333, 0.3571], ["C", 0.6667, 0.6667, 0.3571], ["C", 0.8333, 0.0, 0.3571], ["C", 0.6667, 0.1667, 0.3571], ["C", 0.8333, 0.5, 0.3571], ["C", 0.0, 0.8333, 0.3571], ["C", 0.0, 0.3333, 0.3571], ["H", 0.1667, 0.6667, 0.3343], ["H", 0.3333, 0.0, 0.3343], ["H", 0.1667, 0.1667, 0.3343], ["H", 0.3333, 0.5, 0.3343], ["H", 0.5, 0.8333, 0.3343], ["H", 0.5, 0.3333, 0.3343], ["H", 0.6667, 0.6667, 0.3343], ["H", 0.8333, 0.0, 0.3343], ["H", 0.6667, 0.1667, 0.3343], ["H", 0.8333, 0.5, 0.3343], ["H", 0.0, 0.8333, 0.3343], ["H", 0.0, 0.3333, 0.3343], ["Si", 0.0024, 0.4998, 0.9983], ["Si", 0.1659, 0.8363, 0.9985], ["Si", 0.9934, 0.9969, 0.9995], ["Si", 0.1609, 0.3258, 0.9998], ["Si", 0.3331, 0.675, 0.9989], ["Si", 0.332, 0.1651, 0.0004], ["Si", 0.498, 0.4998, 0.9994], ["Si", 0.6644, 0.8294, 0.0006], ["Si", 0.5047, 0.0015, 0.9999], ["Si", 0.6638, 0.3329, 0.9999], ["Si", 0.8358, 0.6657, 0.9997], ["Si", 0.833, 0.1686, 0.0007], ["C", 0.1651, 0.6685, 0.0124], ["C", 0.3357, 0.0004, 0.0129], ["C", 0.1643, 0.1629, 0.0135], ["C", 0.3302, 0.5008, 0.0113], ["C", 0.5003, 0.8339, 0.0136], ["C", 0.4979, 0.334, 0.013], ["C", 0.6657, 0.6634, 0.0133], ["C", 0.8295, 0.9993, 0.0134], ["C", 0.6666, 0.1685, 0.0137], ["C", 0.8338, 0.4979, 0.0127], ["C", 0.9992, 0.8339, 0.013], ["C", 0.0002, 0.3334, 0.0134], ["Si", 0.1661, 0.6669, 0.0532], ["Si", 0.3336, 0.9998, 0.0535], ["Si", 0.1661, 0.1658, 0.0538], ["Si", 0.3328, 0.5004, 0.0531], ["Si", 0.4997, 0.8334, 0.0539], ["Si", 0.4998, 0.3337, 0.0538], ["Si", 0.6664, 0.6658, 0.0538], ["Si", 0.8327, 0.9998, 0.0538], ["Si", 0.6666, 0.167, 0.054], ["Si", 0.8338, 0.4996, 0.0534], ["Si", 0.0001, 0.8336, 0.0535], ["Si", 0.0002, 0.3337, 0.0538], ["C", 0.1667, 0.5, 0.0672], ["C", 0.3333, 0.8333, 0.0672], ["C", 0.1667, 1.0, 0.0672], ["C", 0.3333, 0.3333, 0.0672], ["C", 0.5, 0.6667, 0.0672], ["C", 0.5, 0.1667, 0.0672], ["C", 0.6667, 0.5, 0.0672], ["C", 0.8333, 0.8333, 0.0672], ["C", 0.6667, 1.0, 0.0672], ["C", 0.8333, 0.3333, 0.0672], ["C", 0.0, 0.6667, 0.0672], ["C", 0.0, 0.1667, 0.0672], ["Si", 0.1667, 0.5, 0.1077], ["Si", 0.3333, 0.8333, 0.1077], ["Si", 0.1667, 1.0, 0.1077], ["Si", 0.3333, 0.3333, 0.1077], ["Si", 0.5, 0.6667, 0.1077], ["Si", 0.5, 0.1667, 0.1077], ["Si", 0.6667, 0.5, 0.1077], ["Si", 0.8333, 0.8333, 0.1077], ["Si", 0.6667, 1.0, 0.1077], ["Si", 0.8333, 0.3333, 0.1077], ["Si", 0.0, 0.6667, 0.1077], ["Si", 0.0, 0.1667, 0.1077], ["C", 0.1667, 0.6667, 0.1212], ["C", 0.3333, 0.0, 0.1212], ["C", 0.1667, 0.1667, 0.1212], ["C", 0.3333, 0.5, 0.1212], ["C", 0.5, 0.8333, 0.1212], ["C", 0.5, 0.3333, 0.1212], ["C", 0.6667, 0.6667, 0.1212], ["C", 0.8333, 0.0, 0.1212], ["C", 0.6667, 0.1667, 0.1212], ["C", 0.8333, 0.5, 0.1212], ["C", 0.0, 0.8333, 0.1212], ["C", 0.0, 0.3333, 0.1212], ["Si", 0.1667, 0.6667, 0.1615], ["Si", 0.3333, 0.0, 0.1615], ["Si", 0.1667, 0.1667, 0.1615], ["Si", 0.3333, 0.5, 0.1615], ["Si", 0.5, 0.8333, 0.1615], ["Si", 0.5, 0.3333, 0.1615], ["Si", 0.6667, 0.6667, 0.1615], ["Si", 0.8333, 0.0, 0.1615], ["Si", 0.6667, 0.1667, 0.1615], ["Si", 0.8333, 0.5, 0.1615], ["Si", 0.0, 0.8333, 0.1615], ["Si", 0.0, 0.3333, 0.1615], ["C", 1.0, 0.5, 0.1749], ["C", 0.1667, 0.8333, 0.1749], ["C", 0.0, 0.0, 0.1749], ["C", 0.1667, 0.3333, 0.1749], ["C", 0.3333, 0.6667, 0.1749], ["C", 0.3333, 0.1667, 0.1749], ["C", 0.5, 0.5, 0.1749], ["C", 0.6667, 0.8333, 0.1749], ["C", 0.5, 1.0, 0.1749], ["C", 0.6667, 0.3333, 0.1749], ["C", 0.8333, 0.6667, 0.1749], ["C", 0.8333, 0.1667, 0.1749], ["Si", 1.0, 0.5, 0.2154], ["Si", 0.1667, 0.8333, 0.2154], ["Si", 0.0, 0.0, 0.2154], ["Si", 0.1667, 0.3333, 0.2154], ["Si", 0.3333, 0.6667, 0.2154], ["Si", 0.3333, 0.1667, 0.2154], ["Si", 0.5, 0.5, 0.2154], ["Si", 0.6667, 0.8333, 0.2154], ["Si", 0.5, 1.0, 0.2154], ["Si", 0.6667, 0.3333, 0.2154], ["Si", 0.8333, 0.6667, 0.2154], ["Si", 0.8333, 0.1667, 0.2154], ["C", 0.1667, 0.6667, 0.2288], ["C", 0.3333, 0.0, 0.2288], ["C", 0.1667, 0.1667, 0.2288], ["C", 0.3333, 0.5, 0.2288], ["C", 0.5, 0.8333, 0.2288], ["C", 0.5, 0.3333, 0.2288], ["C", 0.6667, 0.6667, 0.2288], ["C", 0.8333, 0.0, 0.2288], ["C", 0.6667, 0.1667, 0.2288], ["C", 0.8333, 0.5, 0.2288], ["C", 0.0, 0.8333, 0.2288], ["C", 0.0, 0.3333, 0.2288], ["H", 0.1667, 0.6667, 0.2517], ["H", 0.3333, 0.0, 0.2517], ["H", 0.1667, 0.1667, 0.2517], ["H", 0.3333, 0.5, 0.2517], ["H", 0.5, 0.8333, 0.2517], ["H", 0.5, 0.3333, 0.2517], ["H", 0.6667, 0.6667, 0.2517], ["H", 0.8333, 0.0, 0.2517], ["H", 0.6667, 0.1667, 0.2517], ["H", 0.8333, 0.5, 0.2517], ["H", 0.0, 0.8333, 0.2517], ["H", 0.0, 0.3333, 0.2517], ["O", 0.3461, 0.667, 0.6216], ["Y", 0.0042, 0.7354, 0.8218], ["O", 0.8107, 0.1607, 0.6211], ["Sc", 0.8438, 0.3385, 0.645], ["O", 0.1012, 0.784, 0.7777], ["Sc", 0.1731, 0.5225, 0.6476], ["O", 0.5224, 0.9198, 0.904], ["O", 0.7458, 0.778, 0.7332], ["O", 0.7065, 0.0776, 0.8454], ["O", 0.4133, 0.4259, 0.7387], ["O", 0.3308, 0.2461, 0.8524], ["O", 0.9105, 0.3567, 0.7274], ["Y", 0.259, 0.4888, 0.7189], ["O", 0.1136, 0.3151, 0.8512], ["O", 0.3264, 0.1699, 0.6205], ["O", 0.7207, 0.8086, 0.9104], ["Y", 0.6691, 0.4992, 0.8686], ["Y", 0.1993, 0.2328, 0.6533], ["O", 0.7577, 0.2057, 0.9098], ["O", 0.6605, 0.6535, 0.6716], ["O", 0.3371, 0.6926, 0.9637], ["Y", 0.5145, 0.1509, 0.7], ["O", 0.1639, 0.4101, 0.7643], ["O", 0.7192, 0.9398, 0.681], ["O", 0.9981, 0.8336, 0.6776], ["Y", 0.4598, 0.1857, 0.8214], ["O", 0.6512, 0.305, 0.8505], ["O", 0.852, 0.7777, 0.7965], ["Sc", 0.2974, 0.4049, 0.8741], ["O", 0.643, 0.4844, 0.9147], ["O", 0.0877, 0.9711, 0.8462], ["O", 0.1575, 0.6771, 0.6715], ["O", 0.6778, 0.3474, 0.6208], ["Y", 0.6291, 0.5501, 0.718], ["Y", 0.8896, 0.1802, 0.7009], ["Sc", 0.9561, 0.5289, 0.706], ["O", 0.332, 0.1691, 0.9649], ["O", 0.1534, 0.3076, 0.9647], ["O", 0.8357, 0.675, 0.6222], ["Y", 0.702, 0.9928, 0.935], ["O", 0.6608, 0.8165, 0.9657], ["Sc", 0.6589, 0.4821, 0.6513], ["Y", 0.2996, 0.5008, 0.9408], ["O", 0.4249, 0.122, 0.9109], ["O", 0.0109, 0.3674, 0.6715], ["O", 0.0086, 0.5151, 0.6202], ["O", 0.5097, 0.5061, 0.6222], ["Y", 0.7655, 0.9233, 0.8103], ["O", 0.1476, 0.624, 0.7275], ["Sc", 0.6887, 0.6605, 0.9418], ["Y", 0.0072, 0.4857, 0.7695], ["Sc", 0.1339, 0.1636, 0.827], ["O", 0.7093, 0.1923, 0.6723], ["O", 0.079, 0.9913, 0.7462], ["Y", 0.8978, 0.29, 0.8308], ["O", 0.4617, 0.0804, 0.7811], ["O", 0.9955, 0.5285, 0.816], ["O", 0.9835, 0.0018, 0.9648], ["Sc", 0.6546, 0.1141, 0.7681], ["O", 0.4349, 0.7253, 0.7124], ["O", 0.7312, 0.8281, 0.8518], ["O", 0.2906, 0.1088, 0.6753], ["O", 0.6535, 0.3263, 0.9643], ["Sc", 0.2733, 0.0783, 0.8781], ["O", 0.2618, 0.1642, 0.7923], ["O", 0.8282, 0.1767, 0.9654], ["O", 0.3268, 0.5815, 0.8984], ["O", 0.3186, 0.4865, 0.6695], ["O", 0.9986, 0.0049, 0.6226], ["Sc", 0.8244, 0.3385, 0.9428], ["O", 0.141, 0.2373, 0.7165], ["Sc", 0.3268, 0.0025, 0.6428], ["O", 0.6504, 0.0789, 0.7257], ["O", 0.1606, 0.3518, 0.6198], ["Sc", 0.2502, 0.9798, 0.7657], ["Sc", 0.6281, 0.8713, 0.7279], ["O", 0.4381, 0.953, 0.6726], ["Sc", 0.4856, 0.3049, 0.9343], ["O", 0.8364, 0.6635, 0.965], ["Sc", 0.6012, 0.1137, 0.876], ["Sc", 0.632, 0.0073, 0.6504], ["Sc", 0.2212, 0.2655, 0.7578], ["Sc", 0.12, 0.0229, 0.7038], ["O", 0.1685, 0.839, 0.6201], ["O", 0.6476, 0.9256, 0.7714], ["O", 0.8519, 0.5142, 0.667], ["Y", 0.3486, 0.9048, 0.9351], ["O", 0.5733, 0.3707, 0.6873], ["O", 0.848, 0.5861, 0.735], ["O", 0.954, 0.1302, 0.8087], ["O", 0.3066, 0.9751, 0.7239], ["O", 0.5221, 0.0012, 0.9646], ["Y", 0.5418, 0.7547, 0.8778], ["Sc", 0.4992, 0.6492, 0.6497], ["Sc", 0.1525, 0.1268, 0.9414], ["O", 0.0016, 0.0778, 0.6758], ["O", 0.8875, 0.6711, 0.864], ["Sc", 0.2949, 0.7976, 0.7042], ["O", 0.0015, 0.4864, 0.9633], ["O", 0.4956, 0.5437, 0.8598], ["Y", 0.9111, 0.8694, 0.8791], ["O", 0.3042, 0.3118, 0.915], ["O", 0.4961, 0.4999, 0.9629], ["O", 0.8111, 0.282, 0.7873], ["O", 0.1764, 0.8509, 0.964], ["Sc", 0.0069, 0.7017, 0.6488], ["O", 0.3973, 0.0251, 0.8543], ["Sc", 0.8556, 0.8872, 0.6578], ["O", 0.6595, 0.8401, 0.624], ["O", 0.4941, 0.0114, 0.6191], ["O", 0.1043, 0.0017, 0.9069], ["Sc", 0.9139, 0.7836, 0.7565]]}, "structure_after_r2scan": {"lattice_angstrom": [[9.228, 5.328, 0.0], [-9.228, 5.328, 0.0], [0.0, 0.0, 46.765]], "sites_fractional": [["Si", 0.0022, 0.5026, 0.5851], ["Si", 0.1665, 0.8336, 0.585], ["Si", 0.9994, 0.9999, 0.5878], ["Si", 0.1656, 0.3345, 0.5863], ["Si", 0.3376, 0.668, 0.5866], ["Si", 0.332, 0.1683, 0.5861], ["Si", 0.5013, 0.4997, 0.5868], ["Si", 0.6667, 0.8348, 0.5876], ["Si", 0.5003, 0.003, 0.5842], ["Si", 0.6683, 0.3343, 0.5858], ["Si", 0.8344, 0.6685, 0.5871], ["Si", 0.8301, 0.1639, 0.5861], ["C", 0.1701, 0.6679, 0.5727], ["C", 0.3322, 0.0015, 0.5722], ["C", 0.1652, 0.1674, 0.5733], ["C", 0.3349, 0.5003, 0.5731], ["C", 0.5016, 0.8349, 0.573], ["C", 0.5007, 0.3339, 0.5732], ["C", 0.667, 0.6681, 0.5739], ["C", 0.8328, 0.999, 0.5734], ["C", 0.6673, 0.1684, 0.5719], ["C", 0.8347, 0.5024, 0.5728], ["C", 0.9998, 0.8339, 0.573], ["C", 0.9982, 0.3329, 0.573], ["Si", 0.1675, 0.6668, 0.5322], ["Si", 0.3328, 0.0003, 0.532], ["Si", 0.166, 0.1665, 0.5326], ["Si", 0.3338, 0.4999, 0.5325], ["Si", 0.5005, 0.8332, 0.5323], ["Si", 0.5, 0.3335, 0.5324], ["Si", 0.6669, 0.6672, 0.5328], ["Si", 0.833, 0.9994, 0.5327], ["Si", 0.667, 0.1672, 0.5319], ["Si", 0.8335, 0.5006, 0.5323], ["Si", 0.9996, 0.8334, 0.5325], ["Si", 0.9993, 0.3328, 0.5324], ["C", 0.1667, 0.5, 0.5188], ["C", 0.3333, 0.8333, 0.5188], ["C", 0.1667, 1.0, 0.5188], ["C", 0.3333, 0.3333, 0.5188], ["C", 0.5, 0.6667, 0.5188], ["C", 0.5, 0.1667, 0.5188], ["C", 0.6667, 0.5, 0.5188], ["C", 0.8333, 0.8333, 0.5188], ["C", 0.6667, 1.0, 0.5188], ["C", 0.8333, 0.3333, 0.5188], ["C", 0.0, 0.6667, 0.5188], ["C", 0.0, 0.1667, 0.5188], ["Si", 0.1667, 0.5, 0.4783], ["Si", 0.3333, 0.8333, 0.4783], ["Si", 0.1667, 1.0, 0.4783], ["Si", 0.3333, 0.3333, 0.4783], ["Si", 0.5, 0.6667, 0.4783], ["Si", 0.5, 0.1667, 0.4783], ["Si", 0.6667, 0.5, 0.4783], ["Si", 0.8333, 0.8333, 0.4783], ["Si", 0.6667, 1.0, 0.4783], ["Si", 0.8333, 0.3333, 0.4783], ["Si", 0.0, 0.6667, 0.4783], ["Si", 0.0, 0.1667, 0.4783], ["C", 0.1667, 0.6667, 0.4648], ["C", 0.3333, 0.0, 0.4648], ["C", 0.1667, 0.1667, 0.4648], ["C", 0.3333, 0.5, 0.4648], ["C", 0.5, 0.8333, 0.4648], ["C", 0.5, 0.3333, 0.4648], ["C", 0.6667, 0.6667, 0.4648], ["C", 0.8333, 0.0, 0.4648], ["C", 0.6667, 0.1667, 0.4648], ["C", 0.8333, 0.5, 0.4648], ["C", 0.0, 0.8333, 0.4648], ["C", 0.0, 0.3333, 0.4648], ["Si", 0.1667, 0.6667, 0.4245], ["Si", 0.3333, 0.0, 0.4245], ["Si", 0.1667, 0.1667, 0.4245], ["Si", 0.3333, 0.5, 0.4245], ["Si", 0.5, 0.8333, 0.4245], ["Si", 0.5, 0.3333, 0.4245], ["Si", 0.6667, 0.6667, 0.4245], ["Si", 0.8333, 0.0, 0.4245], ["Si", 0.6667, 0.1667, 0.4245], ["Si", 0.8333, 0.5, 0.4245], ["Si", 0.0, 0.8333, 0.4245], ["Si", 0.0, 0.3333, 0.4245], ["C", 1.0, 0.5, 0.4111], ["C", 0.1667, 0.8333, 0.4111], ["C", 0.0, 0.0, 0.4111], ["C", 0.1667, 0.3333, 0.4111], ["C", 0.3333, 0.6667, 0.4111], ["C", 0.3333, 0.1667, 0.4111], ["C", 0.5, 0.5, 0.4111], ["C", 0.6667, 0.8333, 0.4111], ["C", 0.5, 1.0, 0.4111], ["C", 0.6667, 0.3333, 0.4111], ["C", 0.8333, 0.6667, 0.4111], ["C", 0.8333, 0.1667, 0.4111], ["Si", 1.0, 0.5, 0.3706], ["Si", 0.1667, 0.8333, 0.3706], ["Si", 0.0, 0.0, 0.3706], ["Si", 0.1667, 0.3333, 0.3706], ["Si", 0.3333, 0.6667, 0.3706], ["Si", 0.3333, 0.1667, 0.3706], ["Si", 0.5, 0.5, 0.3706], ["Si", 0.6667, 0.8333, 0.3706], ["Si", 0.5, 1.0, 0.3706], ["Si", 0.6667, 0.3333, 0.3706], ["Si", 0.8333, 0.6667, 0.3706], ["Si", 0.8333, 0.1667, 0.3706], ["C", 0.1667, 0.6667, 0.3571], ["C", 0.3333, 0.0, 0.3571], ["C", 0.1667, 0.1667, 0.3571], ["C", 0.3333, 0.5, 0.3571], ["C", 0.5, 0.8333, 0.3571], ["C", 0.5, 0.3333, 0.3571], ["C", 0.6667, 0.6667, 0.3571], ["C", 0.8333, 0.0, 0.3571], ["C", 0.6667, 0.1667, 0.3571], ["C", 0.8333, 0.5, 0.3571], ["C", 0.0, 0.8333, 0.3571], ["C", 0.0, 0.3333, 0.3571], ["H", 0.1667, 0.6667, 0.3343], ["H", 0.3333, 0.0, 0.3343], ["H", 0.1667, 0.1667, 0.3343], ["H", 0.3333, 0.5, 0.3343], ["H", 0.5, 0.8333, 0.3343], ["H", 0.5, 0.3333, 0.3343], ["H", 0.6667, 0.6667, 0.3343], ["H", 0.8333, 0.0, 0.3343], ["H", 0.6667, 0.1667, 0.3343], ["H", 0.8333, 0.5, 0.3343], ["H", 0.0, 0.8333, 0.3343], ["H", 0.0, 0.3333, 0.3343], ["Si", 0.002, 0.4986, 0.9987], ["Si", 0.1667, 0.8354, 0.9985], ["Si", 0.994, 0.9965, 0.9994], ["Si", 0.1614, 0.3252, 0.9996], ["Si", 0.3328, 0.6729, 0.9988], ["Si", 0.3326, 0.164, 0.0004], ["Si", 0.499, 0.4989, 0.9994], ["Si", 0.6644, 0.8276, 0.0006], ["Si", 0.5054, 0.0003, 0.0001], ["Si", 0.6642, 0.3317, 0.0002], ["Si", 0.8363, 0.6649, 0.9999], ["Si", 0.8331, 0.1674, 0.001], ["C", 0.1653, 0.6674, 0.0125], ["C", 0.3363, 0.9998, 0.0129], ["C", 0.1647, 0.1623, 0.0134], ["C", 0.3308, 0.4998, 0.0112], ["C", 0.5003, 0.8322, 0.0136], ["C", 0.4983, 0.333, 0.013], ["C", 0.6663, 0.6626, 0.0134], ["C", 0.8297, 0.9981, 0.0134], ["C", 0.6669, 0.1676, 0.0139], ["C", 0.8339, 0.4972, 0.0128], ["C", 0.9999, 0.8333, 0.013], ["C", 0.0008, 0.3323, 0.0135], ["Si", 0.1661, 0.6668, 0.0532], ["Si", 0.3338, 0.9997, 0.0535], ["Si", 0.166, 0.1655, 0.0537], ["Si", 0.3327, 0.5001, 0.053], ["Si", 0.4997, 0.833, 0.0538], ["Si", 0.4999, 0.3335, 0.0537], ["Si", 0.6665, 0.6656, 0.0538], ["Si", 0.8326, 0.9996, 0.0538], ["Si", 0.6665, 0.1668, 0.054], ["Si", 0.8337, 0.4994, 0.0534], ["Si", 0.0002, 0.8334, 0.0534], ["Si", 0.0003, 0.3334, 0.0537], ["C", 0.1667, 0.5, 0.0672], ["C", 0.3333, 0.8333, 0.0672], ["C", 0.1667, 1.0, 0.0672], ["C", 0.3333, 0.3333, 0.0672], ["C", 0.5, 0.6667, 0.0672], ["C", 0.5, 0.1667, 0.0672], ["C", 0.6667, 0.5, 0.0672], ["C", 0.8333, 0.8333, 0.0672], ["C", 0.6667, 1.0, 0.0672], ["C", 0.8333, 0.3333, 0.0672], ["C", 0.0, 0.6667, 0.0672], ["C", 0.0, 0.1667, 0.0672], ["Si", 0.1667, 0.5, 0.1077], ["Si", 0.3333, 0.8333, 0.1077], ["Si", 0.1667, 1.0, 0.1077], ["Si", 0.3333, 0.3333, 0.1077], ["Si", 0.5, 0.6667, 0.1077], ["Si", 0.5, 0.1667, 0.1077], ["Si", 0.6667, 0.5, 0.1077], ["Si", 0.8333, 0.8333, 0.1077], ["Si", 0.6667, 1.0, 0.1077], ["Si", 0.8333, 0.3333, 0.1077], ["Si", 0.0, 0.6667, 0.1077], ["Si", 0.0, 0.1667, 0.1077], ["C", 0.1667, 0.6667, 0.1212], ["C", 0.3333, 0.0, 0.1212], ["C", 0.1667, 0.1667, 0.1212], ["C", 0.3333, 0.5, 0.1212], ["C", 0.5, 0.8333, 0.1212], ["C", 0.5, 0.3333, 0.1212], ["C", 0.6667, 0.6667, 0.1212], ["C", 0.8333, 0.0, 0.1212], ["C", 0.6667, 0.1667, 0.1212], ["C", 0.8333, 0.5, 0.1212], ["C", 0.0, 0.8333, 0.1212], ["C", 0.0, 0.3333, 0.1212], ["Si", 0.1667, 0.6667, 0.1615], ["Si", 0.3333, 0.0, 0.1615], ["Si", 0.1667, 0.1667, 0.1615], ["Si", 0.3333, 0.5, 0.1615], ["Si", 0.5, 0.8333, 0.1615], ["Si", 0.5, 0.3333, 0.1615], ["Si", 0.6667, 0.6667, 0.1615], ["Si", 0.8333, 0.0, 0.1615], ["Si", 0.6667, 0.1667, 0.1615], ["Si", 0.8333, 0.5, 0.1615], ["Si", 0.0, 0.8333, 0.1615], ["Si", 0.0, 0.3333, 0.1615], ["C", 1.0, 0.5, 0.1749], ["C", 0.1667, 0.8333, 0.1749], ["C", 0.0, 0.0, 0.1749], ["C", 0.1667, 0.3333, 0.1749], ["C", 0.3333, 0.6667, 0.1749], ["C", 0.3333, 0.1667, 0.1749], ["C", 0.5, 0.5, 0.1749], ["C", 0.6667, 0.8333, 0.1749], ["C", 0.5, 1.0, 0.1749], ["C", 0.6667, 0.3333, 0.1749], ["C", 0.8333, 0.6667, 0.1749], ["C", 0.8333, 0.1667, 0.1749], ["Si", 1.0, 0.5, 0.2154], ["Si", 0.1667, 0.8333, 0.2154], ["Si", 0.0, 0.0, 0.2154], ["Si", 0.1667, 0.3333, 0.2154], ["Si", 0.3333, 0.6667, 0.2154], ["Si", 0.3333, 0.1667, 0.2154], ["Si", 0.5, 0.5, 0.2154], ["Si", 0.6667, 0.8333, 0.2154], ["Si", 0.5, 1.0, 0.2154], ["Si", 0.6667, 0.3333, 0.2154], ["Si", 0.8333, 0.6667, 0.2154], ["Si", 0.8333, 0.1667, 0.2154], ["C", 0.1667, 0.6667, 0.2288], ["C", 0.3333, 0.0, 0.2288], ["C", 0.1667, 0.1667, 0.2288], ["C", 0.3333, 0.5, 0.2288], ["C", 0.5, 0.8333, 0.2288], ["C", 0.5, 0.3333, 0.2288], ["C", 0.6667, 0.6667, 0.2288], ["C", 0.8333, 0.0, 0.2288], ["C", 0.6667, 0.1667, 0.2288], ["C", 0.8333, 0.5, 0.2288], ["C", 0.0, 0.8333, 0.2288], ["C", 0.0, 0.3333, 0.2288], ["H", 0.1667, 0.6667, 0.2517], ["H", 0.3333, 0.0, 0.2517], ["H", 0.1667, 0.1667, 0.2517], ["H", 0.3333, 0.5, 0.2517], ["H", 0.5, 0.8333, 0.2517], ["H", 0.5, 0.3333, 0.2517], ["H", 0.6667, 0.6667, 0.2517], ["H", 0.8333, 0.0, 0.2517], ["H", 0.6667, 0.1667, 0.2517], ["H", 0.8333, 0.5, 0.2517], ["H", 0.0, 0.8333, 0.2517], ["H", 0.0, 0.3333, 0.2517], ["O", 0.3476, 0.6632, 0.622], ["Y", 0.0168, 0.7154, 0.8226], ["O", 0.8127, 0.1567, 0.6212], ["Sc", 0.8444, 0.3336, 0.6449], ["O", 0.1184, 0.7749, 0.7786], ["Sc", 0.1764, 0.5154, 0.6473], ["O", 0.5295, 0.9142, 0.9048], ["O", 0.7671, 0.7708, 0.733], ["O", 0.711, 0.064, 0.8483], ["O", 0.4434, 0.428, 0.7403], ["O", 0.3418, 0.2382, 0.8524], ["O", 0.9212, 0.3423, 0.7278], ["Y", 0.2849, 0.4827, 0.7197], ["O", 0.1215, 0.3011, 0.8506], ["O", 0.328, 0.1642, 0.6213], ["O", 0.7301, 0.8073, 0.9099], ["Y", 0.6769, 0.495, 0.8682], ["Y", 0.2186, 0.2371, 0.6562], ["O", 0.767, 0.2028, 0.9103], ["O", 0.6634, 0.6457, 0.6719], ["O", 0.3367, 0.6886, 0.9635], ["Y", 0.5193, 0.1385, 0.6997], ["O", 0.1769, 0.3875, 0.7633], ["O", 0.7253, 0.9325, 0.6803], ["O", 0.003, 0.8283, 0.6773], ["Y", 0.4722, 0.1736, 0.8222], ["O", 0.6578, 0.2981, 0.8514], ["O", 0.8622, 0.7494, 0.7962], ["Sc", 0.3067, 0.3991, 0.8738], ["O", 0.647, 0.4808, 0.9144], ["O", 0.0998, 0.9603, 0.8465], ["O", 0.1589, 0.668, 0.6724], ["O", 0.6799, 0.3418, 0.6209], ["Y", 0.654, 0.5435, 0.7173], ["Y", 0.8859, 0.1693, 0.6994], ["Sc", 0.9761, 0.5154, 0.7049], ["O", 0.3333, 0.1682, 0.9649], ["O", 0.1566, 0.3076, 0.9643], ["O", 0.8372, 0.6687, 0.6226], ["Y", 0.7097, 0.9903, 0.9356], ["O", 0.6611, 0.8121, 0.9656], ["Sc", 0.6608, 0.4761, 0.6509], ["Y", 0.3045, 0.499, 0.9403], ["O", 0.4354, 0.1205, 0.9109], ["O", 0.0112, 0.3648, 0.6721], ["O", 0.0104, 0.5098, 0.6207], ["O", 0.5105, 0.5013, 0.6225], ["Y", 0.7766, 0.8923, 0.8087], ["O", 0.1644, 0.6086, 0.7278], ["Sc", 0.691, 0.6573, 0.9416], ["Y", 0.0185, 0.4631, 0.7693], ["Sc", 0.1457, 0.1506, 0.8267], ["O", 0.713, 0.1832, 0.6723], ["O", 0.0953, 0.9824, 0.7466], ["Y", 0.9037, 0.2665, 0.8312], ["O", 0.4754, 0.067, 0.782], ["O", 0.0046, 0.5099, 0.8155], ["O", 0.985, 0.0022, 0.9646], ["Sc", 0.6643, 0.0948, 0.7683], ["O", 0.4499, 0.7183, 0.7126], ["O", 0.7418, 0.8099, 0.8511], ["O", 0.2992, 0.0952, 0.6758], ["O", 0.6554, 0.3242, 0.9645], ["Sc", 0.2822, 0.071, 0.8783], ["O", 0.2775, 0.1534, 0.7923], ["O", 0.8284, 0.1753, 0.9658], ["O", 0.3383, 0.5787, 0.8976], ["O", 0.3245, 0.4857, 0.67], ["O", 0.9948, 0.9953, 0.6224], ["Sc", 0.8263, 0.3363, 0.9433], ["O", 0.1896, 0.2348, 0.714], ["Sc", 0.33, 0.994, 0.6425], ["O", 0.6601, 0.0658, 0.7257], ["O", 0.1641, 0.3431, 0.6213], ["Sc", 0.2656, 0.969, 0.7664], ["Sc", 0.644, 0.8596, 0.7271], ["O", 0.4436, 0.9404, 0.6722], ["Sc", 0.4897, 0.3016, 0.9344], ["O", 0.8364, 0.6611, 0.9652], ["Sc", 0.6079, 0.1081, 0.8779], ["Sc", 0.6361, 0.9996, 0.6493], ["Sc", 0.2489, 0.2556, 0.7566], ["Sc", 0.1291, 0.0143, 0.7037], ["O", 0.1685, 0.8325, 0.6204], ["O", 0.6582, 0.9072, 0.771], ["O", 0.8527, 0.5073, 0.6681], ["Y", 0.3521, 0.8972, 0.9357], ["O", 0.5732, 0.3583, 0.6864], ["O", 0.8695, 0.5769, 0.7345], ["O", 0.9577, 0.1031, 0.8102], ["O", 0.3203, 0.962, 0.7246], ["O", 0.524, 0.9994, 0.9649], ["Y", 0.5528, 0.7546, 0.8769], ["Sc", 0.5059, 0.6475, 0.6497], ["Sc", 0.1554, 0.1245, 0.9413], ["O", 0.0111, 0.0754, 0.6769], ["O", 0.9016, 0.6604, 0.8649], ["Sc", 0.3062, 0.7858, 0.7044], ["O", 0.0002, 0.4848, 0.9637], ["O", 0.5033, 0.5387, 0.8595], ["Y", 0.9221, 0.8595, 0.8793], ["O", 0.3082, 0.3076, 0.9148], ["O", 0.4986, 0.498, 0.9629], ["O", 0.8236, 0.2608, 0.7873], ["O", 0.1801, 0.851, 0.9641], ["Sc", 0.0081, 0.6931, 0.6489], ["O", 0.4047, 0.0142, 0.8551], ["Sc", 0.8661, 0.8857, 0.6572], ["O", 0.6598, 0.8347, 0.6238], ["O", 0.4979, 0.0088, 0.6191], ["O", 0.1136, 0.9962, 0.907], ["Sc", 0.9338, 0.7694, 0.7564]]}, "definitions": "The barrier for holes is the channel's valence edge less the insulator's, and that for electrons is the insulator's conduction edge less the channel's. By our own rule, the glass's valence edge passes over one filled level for every 20 anions, which in oxides usually puts it 0.2 to 0.7 eV under the highest, and with nitrogen can put it further. Its conduction edge passes over up to as many empty levels that are spread over fewer than ten atoms.", "run_times": ["r²SCAN and HSE06 on the channel's crystal (8 atoms): 8 s on 16 vCPUs (Intel Xeon).", "melt, quench and vibrations of the glass with PET-MAD, 6 runs (100 atoms): 2,386 to 2,491 s each on 4 vCPUs (AMD EPYC).", "r²SCAN relaxation of the glass in the DFT code, 6 runs (100 atoms): 140 to 402 s each on 16 vCPUs (AMD EPYC, Intel Xeon).", "levels of the glass in the DFT code, once with HSE06 and twice with dielectric-dependent PBE0, 6 runs (100 atoms): 221 to 456 s each on 16 vCPUs (AMD EPYC, Intel Xeon).", "melt and quench of the insulator on the channel with PET-MAD, 10 runs (280 atoms): 610 to 1,450 s each on 16 vCPUs (AMD EPYC, Intel Xeon).", "r²SCAN relaxation of the stack in the DFT code, 10 runs (376 atoms): 204 to 791 s each on 16 vCPUs (AMD EPYC, Intel Xeon)."]}